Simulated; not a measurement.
{"formula": "SrMg2O3", "space_group": "Immm", "property": "phonon spectrum", "method": {"name": "harmonic phonons by finite displacements in r²SCAN", "program": "The DFT code for the forces and phonopy 4.13 for the interpolation, with our own scripts for the force constants and sums", "known_error": "In our tests of r²SCAN on insulators without moments, the highest optical frequency at Γ, without any longitudinal shift, was typically 1.3% from the measured one (91 crystals) and the entropy at 298 K 1.2% (62), with nine in ten within about 6 and 4%, but one soft polar mode was 30% too low."}, "notes": ["The force constants are from frozen waves at 12 distinct wavevectors, on a superlattice that is at least 10 Å across.", "The LO–TO splitting is from Born charges and ε∞ found by perturbation theory with r²SCAN.", "The optical frequencies at Γ are without the shift of the longitudinal modes.", "The sums over the modes are given whether or not the crystal survives to each temperature, and leave out anharmonicity and thermal expansion.", "An instability between the calculated wavevectors could be missed, as could a weak one to a uniform strain.", "The Debye temperature is that of a Debye spectrum with the same mean frequency, and can lie far from the usual one, which rests on the sound waves.", "The dispersion's lines are in the reciprocal axes of the conventional cell, and run from Γ up to the wave that doubles the primitive cell. A point with * is interpolated, which is least sure for the lowest branches, and can make a real mode imaginary. At ζ = 0 the longitudinal modes have their shift for that direction.", "Wavevectors q are in the reciprocal axes of the conventional cell.", "The remaining notes are on the crystal's structure and ground state.", "The gap in r²SCAN is typically 20 to 30% too narrow, by our tests."], "values": {"has_imaginary_modes": false, "highest_frequency_cm-1": 679, "optical_frequencies_at_gamma_cm-1": [113, 154, 159, 183, 319, 325, 376, 395, 427, 439, 444, 475, 485, 557, 564], "highest_longitudinal_frequency_at_gamma_cm-1": 679, "frequencies_at_zone_boundary_cm-1": {"q = (0, 0, 1)": [68, 103, 103, 139, 157, 183, 257, 275, 326, 330, 387, 390, 435, 447, 482, 559, 613, 638], "q = (0, 1/2, 1/2)": [81, 124, 150, 169, 197, 254, 268, 286, 318, 341, 353, 459, 462, 491, 494, 512, 574, 630], "q = (1/2, 0, 1/2)": [100, 115, 186, 187, 248, 259, 305, 316, 350, 389, 408, 417, 432, 494, 498, 527, 536, 577], "q = (1/2, 1/2, 0)": [104, 118, 167, 201, 278, 301, 305, 338, 350, 369, 371, 397, 398, 469, 486, 531, 567, 583]}, "dispersion_cm-1": {"(ζ, 0, 0)": {"ζ = 0": [0, 0, 0, 131, 159, 183, 218, 319, 325, 376, 395, 427, 439, 475, 485, 557, 564, 629], "ζ = 1/4*": [70, 95, 146, 173, 183, 205, 283, 334, 355, 378, 387, 415, 449, 457, 492, 540, 563, 609], "ζ = 1/2": [100, 115, 186, 188, 238, 259, 305, 332, 350, 379, 406, 420, 434, 494, 498, 518, 547, 575], "ζ = 3/4*": [98, 120, 139, 198, 231, 231, 267, 282, 325, 368, 372, 391, 450, 491, 504, 541, 543, 620], "ζ = 1": [68, 103, 103, 139, 157, 183, 257, 275, 326, 330, 387, 390, 435, 447, 482, 559, 613, 638]}, "(0, ζ, 0)": {"ζ = 0": [0, 0, 0, 113, 154, 183, 193, 325, 369, 376, 395, 427, 444, 475, 485, 557, 564, 641], "ζ = 1/4*": [71, 94, 127, 136, 188, 192, 220, 303, 310, 385, 421, 448, 464, 467, 477, 520, 588, 626], "ζ = 1/2": [81, 126, 147, 169, 220, 243, 256, 266, 326, 336, 398, 439, 459, 462, 498, 534, 583, 622], "ζ = 3/4*": [76, 120, 132, 157, 167, 210, 237, 316, 318, 343, 370, 391, 451, 474, 480, 546, 595, 644], "ζ = 1": [68, 103, 103, 139, 157, 183, 257, 275, 326, 330, 387, 390, 435, 447, 482, 559, 613, 638]}, "(0, 0, ζ)": {"ζ = 0": [0, 0, 0, 113, 154, 159, 247, 319, 325, 376, 395, 427, 439, 444, 485, 531, 557, 679], "ζ = 1/4*": [24, 40, 59, 112, 152, 160, 244, 314, 326, 379, 394, 413, 438, 445, 485, 543, 557, 676], "ζ = 1/2": [45, 74, 110, 112, 146, 166, 241, 300, 328, 381, 383, 393, 437, 445, 484, 558, 569, 666], "ζ = 3/4*": [61, 96, 106, 141, 147, 177, 247, 283, 330, 346, 386, 391, 435, 446, 483, 559, 596, 650], "ζ = 1": [68, 103, 103, 139, 157, 183, 257, 275, 326, 330, 387, 390, 435, 447, 482, 559, 613, 638]}}, "density_of_states": {"bin_width_cm-1": 40, "percent_of_modes": [0, 1, 9, 6, 7, 7, 5, 8, 9, 10, 8, 9, 5, 6, 6, 3, 1]}, "mean_frequency_cm-1": 344, "mean_frequency_by_element_cm-1": {"Sr": 132, "Mg": 366, "O": 401}, "debye_temperature_of_the_mean_frequency_K": 660, "widest_gap_cm-1": 0, "zero_point_energy_meV_per_atom": 64.0, "vibrational_free_energy_meV_per_atom": {"50 K": 64, "100 K": 63, "200 K": 55, "298 K": 39, "600 K": -45, "1000 K": -212}, "vibrational_entropy_J_per_K_mol_atoms": {"50 K": 0.9, "100 K": 3.9, "200 K": 11.6, "298 K": 18.6, "600 K": 33.8, "1000 K": 46.0}, "isochoric_heat_capacity_J_per_K_mol_atoms": {"50 K": 2.3, "100 K": 7.1, "200 K": 15.3, "298 K": 19.5, "600 K": 23.3, "1000 K": 24.3}, "isochoric_specific_heat_at_298_K_J_per_g_K": 0.635, "mean_on_site_force_constant_N_per_m": {"Sr": 109, "Mg": 210, "O": 169}, "rms_displacement_along_one_axis_at_298_K_Å": {"Sr": 0.081, "Mg": 0.067, "O": 0.077}, "rms_displacement_along_one_axis_at_0_K_Å": {"Sr": 0.04, "Mg": 0.047, "O": 0.056}, "rms_displacement_by_axis_at_298_K_Å": {"Sr": {"a": 0.081, "b": 0.084, "c": 0.079}, "Mg": {"a": 0.07, "b": 0.065, "c": 0.066}, "O": {"a": 0.084, "b": 0.071, "c": 0.076}}}, "structure": {"cell": {"a": 3.354, "b": 4.139, "c": 10.55}, "sites": [["Sr", "2a", 0, 0, 0], ["Mg", "4i", 0, 0, 0.3104], ["O", "2c", 0.5, 0.5, 0], ["O", "4j", 0.5, 0, 0.2014]], "relaxed_in": "r²SCAN", "starting_structure": "a calculated one from the Open Quantum Materials Database"}, "ground_state": {"method": "r²SCAN", "program": "dft", "energy_above_hull_meV_per_atom": 70, "magnetic_order": "none"}, "notes_on_the_results": {"notes": ["The zone's boundary is listed only where a wave doubles the cell. The softest mode there has 89% of its kinetic energy on Sr, and moves the atoms mostly along a. Sr moves furthest.", "The spectrum has no gap wider than 6 cm⁻¹.", "The remaining notes are on the crystal's structure and ground state.", "The crystal's relaxation began in space group Pmmn with 12 atoms in the primitive cell, and ended within 0.03 Å of the higher symmetry of space group Immm."]}, "run_times": {"this_property": ["r²SCAN single point, 32 runs: from 6 s (6 atoms, 256 k-points) to 31 s (12 atoms, 128 k-points) on 4 vCPUs (AMD EPYC), summing to 9.7 min.", "r²SCAN single point, 31 runs (24 atoms, 64 k-points): 10 to 20 s each on 16 vCPUs (AMD EPYC), summing to 7.8 min.", "r²SCAN DFPT permittivity and Born charges with their ground state (6 atoms, 144 k-points, further k-points of its own for the field's response): 7 s on 4 vCPUs (Intel Xeon 6975P-C).", "phonopy, phonon spectrum and thermal properties from given force constants (6 atoms): 2 s on 4 vCPUs (Intel Xeon).", "phonopy, phonon density of states from given force constants (6 atoms): 2 s on 4 vCPUs (Intel Xeon).", "phonopy, phonon dispersion from given force constants (6 atoms): 1 s on 4 vCPUs (Intel Xeon).", "Together these used 2.7 vCPU-hours."]}}